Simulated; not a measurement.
{"formula": "Cs2KEuCl6", "space_group": "Fm-3m", "property": "refractive index and optical absorption", "method": {"name": "r²SCAN+rVV10 by independent particles, moved to HSE06's gap, without excitons, local fields, phonons or spin–orbit coupling", "program": "dft", "known_error": "We have no test on magnets, and in our tests on 54 other crystals with direct gaps over 1.2 eV, it missed the refractive index measured below the gap by 3% on average."}, "notes": ["Spin–orbit coupling, which is left out, splits a partly filled f shell, and may change the gap and this spectrum markedly.", "The onsets share the error of HSE06's gap. We have no test on trivalent europium, whose empty 4f level may set the gap, and in our tests on three chalcogenides of divalent europium, whose gaps start from 4f levels, HSE06 was 1 to 1.5 eV narrower than the measured gap.", "Coordinates of k are in the reciprocal axes of the conventional cell.", "The remaining notes are on the crystal's structure and ground state.", "r²SCAN puts Eu's filled 4f levels too high, which narrows the gap of a compound of divalent Eu or closes it, and its volume can be 5% too small. It also binds trivalent Eu too weakly, by about 0.6 eV for each Eu atom beyond its usual error, in our test against measurement.", "Beside the open 4f shell of trivalent Ce, Eu or Yb, the gap in r²SCAN+rVV10 usually opens at the 4f levels, and was 4 to 8 times too narrow in our tests on five oxides.", "r²SCAN+rVV10 can choose the wrong magnetic order, or give one to a crystal that really has none."], "caution": "Some of these results are doubtful; see the notes after them.", "structure": {"cell": {"a": 11.167}, "sites": [["Cs", "8c", 0.25, 0.25, 0.25], ["K", "4a", 0, 0, 0], ["Eu", "4b", 0.5, 0.5, 0.5], ["Cl", "24e", 0.2617, 0, 0]], "relaxed_in": "r²SCAN+rVV10", "starting_structure": "a calculated one from the Materials Project"}, "values": {"refractive_index_at_long_wavelengths": 1.6, "electronic_permittivity": 2.57, "refractive_index_at_589_nm": 1.64, "abbe_number": 15, "onset_of_direct_absorption_at_1_per_μm_eV": 2.8, "onset_above_band_gap_eV": 0.05, "onset_of_direct_absorption_at_10_per_μm_eV": 4.49, "direct_absorption_at_589_nm_per_μm": 0, "efficiency_of_an_ideal_solar_cell_0.5_μm_thick_by_direct_absorption_percent": 5.8}, "ground_state": {"method": "r²SCAN+rVV10", "program": "dft", "energy_above_hull_meV_per_atom": 24, "magnetic_order": "ferromagnetic", "kind_of_order_is_decided_in_this_method": false}, "notes_on_the_results": {"notes": ["Every transition is moved up by 2.16 eV, which makes the least direct gap 2.80 eV, as in HSE06. The band gap in HSE06 is 2.75 eV, and without phonons nothing is absorbed between the two.", "The transition across r²SCAN+rVV10's least direct gap, at a point near k = (0.38, 0.29, 0.29), is weak: its Kane energy 2|p|²/m is 0.01 eV, as a mean over polarisations. That is summed over the 2 transitions within about 0.03 eV of the lowest. No transition at that point up to 3.0 eV higher has a mean Kane energy of 1 eV.", "Up to 10 eV, the mean ε₂, smoothed by 0.1 eV, has peaks of 0.37 at 3.2 eV, 0.71 at 4.5 eV, 1.7 at 8.5 eV and 2.7 at 9.3 eV.", "Sunlight (AM1.5G) offers 3.5 mA/cm² above the band gap of 2.75 eV, of which a film 500 nm thick on a mirror, with no reflection at its front, absorbs 2.6 by direct transitions. With only the radiative loss of a perfect absorber with that gap, a film's efficiency would be 5.8%. That is as uncertain as the absorption near the edge.", "The shift exceeds the gap that it corrects, so the strength of the absorption near the edge is uncertain. Where that absorption is strong, the index is uncertain too, even at long wavelengths. In a magnet one shift for all transitions is crude, and those within an ion's own shell, which colour many such crystals, are missing. Its magnetic order, with its orbitals, has less symmetry than the given structure, and so adds to any difference between polarisations. Domains, or warmth, would average that part out. r²SCAN+rVV10 misplaces the f levels of Eu, so the transitions from or to them are unreliable.", "The order of its spins splits polarisations that the given structure makes alike, so the spread of the onsets is unsure, and the birefringence may owe something to that order.", "The remaining notes are on the crystal's structure and ground state.", "Its Eu has a moment of about 6 μB, which marks it as trivalent, or nearly so. The real trivalent ion has no moment in its ground state, since its orbital moment, which is left out here, cancels its spin. r²SCAN+rVV10 also puts its one empty majority-spin 4f level at or just above the Fermi level, which closes any real gap or makes it far too narrow.", "The magnetic order is undecided, since the lowest states are too close to rank with confidence. The spins lie 7.9 Å or more apart and hardly couple, so they would be paramagnetic at all but the lowest temperatures.", "A distortion to a lower symmetry strains the crystal by up to 0.6% and shifts atoms by up to 0.04 Å, which is averaged out in the structure that is given."]}, "run_times": {"this_property": ["HSE06 single point with band energies (10 atoms, 3×3×3 k-mesh, bands at 4 k-points, spin-polarised): 41 s on 16 vCPUs (Intel Xeon).", "r²SCAN+rVV10 single point with independent-particle optics (10 atoms, 5×5×5 k-mesh, 118 bands, k·p interpolation between the k-points, spin-polarised): 47 s on 16 vCPUs (Intel Xeon).", "r²SCAN+rVV10 single point with independent-particle optics (10 atoms, 5×5×5 k-mesh, 1 k-point for the optics, 30 empty bands, spin-polarised): 30 s on 16 vCPUs (Intel Xeon).", "Together these used 31 vCPU-minutes."]}}